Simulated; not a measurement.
{"material": "amorphous Al₂SiO₅", "defect": "Zn in place of Al", "method": "These results are calculated by density functional theory, in the hybrid HSE06 unless a key names another functional. The film is modelled by 6 periodic cells, with no surface, which were chosen from 8 for a low energy, a wide gap and few dangling bonds. First the learned potential PET-MAD-S 1.6 quenched them from the melt at about 70 K/ps, with springs to keep hot anions from pairing. r²SCAN then aged each by keeping whichever of over 100 local disturbances lowered it, and r²SCAN+rVV10 relaxed it to zero stress. Plain r²SCAN then relaxed its atoms once more. Each site is a random Al atom of a cell. The film only relaxes about the defect, and isn't melted or annealed with it, so an impurity that was there during growth may be bonded otherwise. Our plane-wave PAW DFT code relaxed each charge at fixed volume and spin, first in r²SCAN (500 eV) from distorted starts and from the neighbouring charges' structures, and then in HSE06 (450 eV) from the best of those, at the k-point (¼, ¼, ¼), with Γ too for the band edges. Spin–orbit coupling and zero-point motion are left out. Charged cells have Kumagai and Oba's correction, and vertical levels that of Gake et al., both in our own code, with the film's dielectric constants from perturbation theory in r²SCAN, at Γ in one to three of its cells.", "known_error": "In our tests, mostly on vacancies, H and main-group guests in oxides and nitrides, a site's thermodynamic level in HSE06 moved by 0.05 eV in VASP at the same structures (root mean square), by 0.2 in a cell four times as large, and by 0.2 with 60% more starts, which moved a mean of six sites by 0.1. Most hardly moved, and a few by 1 eV or more. Those starts moved HSE06's vertical levels by 0.4 eV, and formation energies in both HSE06 and r²SCAN by 0.2, apart from two sites in Si₃N₄. Where we compared them, HSE06's gaps of such cells lay from about 1.5 eV under measured ones (SiO₂ and AlN) to about 1 over (Nb₂O₅), so whether a level near an edge is in a real film's gap isn't settled.", "check_against_measurements": "In HSE06, eleven vertical levels in amorphous oxides were 0.9 eV from measured absorption, photoemission and detrapping energies (root mean square), which misses our bar of 0.6, though an absorption also has the attraction that these leave out. The error in a change was 1.2 eV, against 2.1 for predicting none. HSE06's thermodynamic levels in two silicate glasses failed against redox potentials in melts: under 80% of pairs were in order, and changes were worse than predicting none. A melt compensates each charge and these cells don't, and the errors follow the defect's charge, by about 1 eV for each unit.", "warnings": ["Some of these results are doubtful; see the notes after them."], "definitions": "A level is the Fermi level at which two relaxed charges are equal in energy, whatever barrier lies between them. A vertical level keeps the atoms of its first charge, and has no attraction between electron and hole. Each method's edges are its own highest filled and lowest empty levels of the same cell with nothing added. They can be tail states, and they and the film's own traps can lie on the miscoordinated atoms that a fast quench leaves. U is the level at which a charge gains an electron less that at which it loses one. It is given only at sites where every carrier is on or beside the defect, and the spin on the Zn changes in both steps with no bond between anions made or broken, so its mean needn't be the difference of the mean levels. A carrier counts as spread if under about half of it lies in a sphere of 15 atoms' volume. So small a cell can't hold a shallow, hydrogen-like state. A state with no unpaired electron is spin-restricted. Each method has its own state of each charge, which is the lowest that it found, except that one with a spread carrier has to be 0.7 eV lower to count, and one with a carrier trapped elsewhere 0.5 eV. Charges that weren't tried can be lower, as the film itself can trap further carriers. A bond is any contact within 0.45 Å of the covalent radii's sum that no third atom bridges at over 80°. Formation energies have the Fermi level at the method's own valence edge, and exchange atoms with hcp Zn and fcc Al. They leave out what the glass itself gained, where undoing the defect shows a gain. If the Zn held all the change, its formal valence would be the charge plus 3. An atom's spin or share is that in its Voronoi cell.", "charges_tried": ["0", "−1"], "site": "6 of 6", "place_angstrom": [10.2, 5.68, 7.86], "bonds_of_the_Al_that_was_there_in_r2scan": "O at 1.77, O at 1.79, O at 1.85, O at 1.90, O at 2.00 Å", "the_host_cells_atoms_by_number_of_bonds_in_r2scan": {"Al": {"4": 16, "5": 12}, "O": {"2": 30, "3": 40}, "Si": {"4": 14}}, "structure_before_relaxing_made_from_the_r2scan_host": {"lattice_angstrom": [[10.756, -0.027, -0.294], [-0.025, 11.6, -0.233], [-0.302, -0.238, 11.063]], "positions_angstrom": {"Al1": [3.7, 5.44, 9.63], "Al2": [6.23, 11.25, 5.33], "Al3": [1.6, 9.46, 2.93], "Al4": [1.47, 8.46, 7.43], "Al5": [0.37, 2.88, 9.09], "Al6": [8.28, 5.24, 5.98], "Al7": [6.31, 8.05, 1.37], "Al8": [2.16, 4.86, 0.36], "Al9": [10.16, 1.67, 4.22], "Al10": [3.55, 9.55, 9.63], "Al11": [0.6, 6.33, 2.18], "Al12": [4.52, 2.44, 5.74], "Al13": [3.62, 1.54, 2.77], "Al14": [4.08, 5.71, 5.46], "Al15": [8.96, 6.62, -0.29], "Al16": [0.92, 7.25, 9.82], "Al17": [1.61, 6.89, 4.69], "Al18": [8.89, 1.44, 1.36], "Al19": [6.4, 11.24, 2.11], "Al20": [2.3, 0.08, 4.79], "Al21": [10.54, 3.34, 0.12], "Al22": [7.59, 9.15, 4.2], "Al23": [10.59, 11.25, 8.12], "Al24": [3.98, 10.25, 1.8], "Al25": [8.38, 6.52, 2.61], "Al26": [1.57, 1.5, 6.78], "Al27": [7.94, 3.71, 8.82], "O28": [10.15, 5.16, 5.93], "O29": [2.06, 5.95, 10.19], "O30": [6.15, 1.55, 5.4], "O31": [7.86, 4.78, 10.47], "O32": [4.34, 1.95, 10.14], "O33": [0.55, 1.34, 8.21], "O34": [8.7, 1.38, 5.02], "O35": [0.85, 1.13, 5.23], "O36": [7.33, 5.46, 1.78], "O37": [0.73, 4.38, 8.18], "O38": [0.91, 10.24, 4.43], "O39": [10.05, 0.82, 2.66], "O40": [5.68, 9.67, 1.6], "O41": [4.01, 2.84, 1.74], "O42": [4.5, 1.97, 7.45], "O43": [2.85, 10.75, 3.15], "O44": [10.93, 9.98, 6.81], "O45": [7.53, 3.79, 5.47], "O46": [6.48, 8.93, 5.52], "O47": [2.91, 9.05, 6.61], "O48": [7.57, 0.45, 1.4], "O49": [0.72, 5.58, 3.87], "O50": [8.55, 4.98, 7.77], "O51": [9.98, 6.33, 9.64], "O52": [4.97, 8.73, 10.13], "O53": [4.62, 10.82, 5.7], "O54": [7.49, 8.03, 2.77], "O55": [8.89, 5.62, 3.96], "O56": [4.78, 0.3, 2.25], "O57": [3.07, 10.34, 0.15], "O58": [0.81, 10.67, 1.45], "O59": [1.17, 3.09, 10.63], "O60": [0.91, 8.56, 0.13], "O61": [3.37, 6.75, 4.04], "O62": [2.13, 3.08, 6.52], "O63": [3.39, 4.72, 8.12], "O64": [10.51, 1.47, 0.44], "O65": [7.72, 6.84, 6.01], "O66": [2.46, 0.01, 6.62], "O67": [9.64, 6.78, 1.37], "O68": [3.65, 4.31, 11.01], "O69": [7.4, 7.72, -0.21], "O70": [4.5, 4.09, 5.25], "O71": [9.25, 9.3, 4.67], "O72": [5.19, 6.23, 9.57], "O73": [7.98, 2.1, 7.43], "O74": [9.51, 3.05, 9.51], "O75": [3.52, 1.48, 4.55], "O76": [1.89, 1.41, 2.39], "O77": [8.84, 3.21, 1.08], "O78": [2.42, 6.11, 1.73], "O79": [3.88, 10.71, 8.41], "O80": [5.09, 6.79, 6.32], "O81": [6.61, 7.99, 8.13], "O82": [2.16, 8.56, 9.12], "O83": [0.73, 8.02, 5.75], "O84": [0.52, 7.11, 8.06], "O85": [2.28, 5.75, 6.07], "O86": [10.27, 3.33, 3.86], "O87": [9.01, 0.02, 8.82], "O88": [6.41, 0.77, 9.01], "O89": [6.9, 10.75, 3.74], "O90": [5.02, 6.96, 1.79], "O91": [0.49, 4.81, 1.18], "O92": [7.39, 11.21, 6.59], "O93": [6.25, 3.36, 8.94], "O94": [0.96, 7.85, 3.17], "O95": [6.31, 3.35, 0.64], "O96": [0.62, 10.74, 9.84], "O97": [3.12, 8.65, 2.15], "Si98": [3.58, 10.49, 6.85], "Si99": [-0.05, 9.46, 5.51], "Si100": [6.43, 7.64, 6.51], "Si101": [3.56, 7.09, 2.4], "Si102": [1.43, 10.06, -0.04], "Si103": [7.59, 4.28, 0.76], "Si104": [5.33, 2.02, 8.82], "Si105": [2.13, 4.52, 7.2], "Si106": [0.58, 0.71, 1.92], "Si107": [10.25, 4.82, 4.34], "Si108": [7.6, 2.24, 5.79], "Si109": [7.7, 0.53, 8.07], "Si110": [5.96, 7.61, 9.55], "Si111": [4.73, 3.16, 0.37], "Zn112": [10.2, 5.68, 7.86]}}, "gap_in_hse06_ev": 5.57, "gap_in_r2scan_ev": 4.43, "levels": [{"charges": "0/−1", "above_valence_edge_in_hse06_ev": 0.73, "below_conduction_edge_in_hse06_ev": 4.84, "above_valence_edge_in_r2scan_ev": 0.14, "notes_on_hse06": ["Here a carrier lies mainly on the film's atoms beyond the defect's first neighbours at charge 0, in a trap that the film has anyway or that the defect made."]}], "states_in_hse06": [{"charge": "0", "unpaired_electrons": 1, "carriers": "some trapped elsewhere in the film", "lowest_of_the_charges_tried_at_fermi_levels": "below 0.73 eV", "formation_energy_in_r2scan_ev": 5.63, "bonds_of_the_added_Zn": "O at 1.90, O at 1.94, O at 2.08, O at 2.18 Å", "atoms_with_most_spin": [{"atom": "O70", "spin": 0.89, "from_the_added_atom_angstrom": 6.1, "bonds": "Al at 1.84, Al at 1.89 Å"}], "other_minima": [{"uncorrected_energy_over_this_in_hse06_ev": 0.08, "unpaired_electrons": 1}], "unpaired_electrons_tried_in_either_method": [1], "starts": {"HSE06": 3, "r²SCAN": 10}, "largest_force_ev_per_angstrom": 0.034, "relaxed_positions_of_atoms_that_moved_over_0.15_angstrom": {"Al4": [1.49, 8.63, 7.56], "Al10": [3.72, 9.89, 9.6], "Al12": [4.4, 2.32, 5.81], "Al14": [4.05, 5.87, 5.47], "Al16": [0.74, 7.1, 9.96], "Al20": [2.16, 0.15, 4.64], "O28": [10.08, 4.61, 5.77], "O34": [8.59, 1.63, 4.85], "O37": [0.88, 4.26, 8.08], "O39": [9.99, 0.66, 2.65], "O41": [3.84, 2.77, 1.67], "O45": [7.19, 3.87, 5.47], "O47": [2.98, 9.11, 6.77], "O51": [9.86, 6.44, 9.78], "O52": [5.18, 9.07, 9.9], "O55": [8.85, 5.47, 3.93], "O57": [3.2, 10.48, 0.16], "O62": [2.46, 3.03, 6.46], "O65": [7.92, 6.8, 5.98], "O66": [2.47, 0.06, 6.47], "O72": [4.97, 6.5, 9.73], "O76": [1.82, 1.23, 2.61], "O79": [3.87, 11.02, 8.33], "O80": [5.29, 6.64, 6.28], "O81": [6.74, 7.8, 8.16], "O82": [2.16, 9.04, 9.27], "O84": [0.68, 7.24, 8.21], "O86": [10.32, 3.24, 3.42], "O93": [6.31, 3.28, 9.09], "O95": [6.22, 3.38, 0.78], "O96": [0.55, 10.85, 9.92], "Si100": [6.61, 7.54, 6.53], "Si102": [1.65, 9.96, -0.34], "Si106": [0.56, 0.56, 1.92], "Si107": [10.22, 4.63, 4.17], "Si108": [7.47, 2.33, 5.73]}}, {"charge": "−1", "unpaired_electrons": 0, "lowest_of_the_charges_tried_at_fermi_levels": "above 0.73 eV", "formation_energy_in_r2scan_ev": 5.77, "correction_included_in_hse06_ev": 0.18, "bonds_of_the_added_Zn": "O at 1.92, O at 1.95, O at 2.09, O at 2.11, O at 2.24 Å", "unpaired_electrons_tried_in_either_method": [0], "starts": {"HSE06": 1, "r²SCAN": 7}, "largest_force_ev_per_angstrom": 0.026, "relaxed_positions_of_atoms_that_moved_over_0.15_angstrom": {"Al4": [1.5, 8.64, 7.56], "Al10": [3.74, 9.88, 9.61], "Al15": [8.85, 6.64, -0.18], "Al16": [0.72, 7.1, 9.97], "O28": [10.14, 4.76, 5.81], "O47": [2.99, 9.11, 6.8], "O51": [9.85, 6.43, 9.79], "O52": [5.18, 9.04, 9.94], "O57": [3.21, 10.49, 0.16], "O62": [2.33, 3.04, 6.51], "O72": [4.97, 6.48, 9.74], "O79": [3.97, 10.99, 8.34], "O81": [6.72, 7.79, 8.15], "O82": [2.16, 9.07, 9.27], "O84": [0.66, 7.28, 8.24], "O86": [10.3, 3.24, 3.54], "O96": [0.55, 10.87, 9.92], "Si102": [1.65, 9.98, -0.33], "Si107": [10.26, 4.67, 4.22]}}], "notes_on_the_results": {"warnings": ["HSE06 often shares a hole between two O in silica, as at five of our six sites of Al there, where spin resonance finds it on one."]}}